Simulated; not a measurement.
{"formula": "Cs3MnF5", "space_group": "I4/mcm", "property": "magnetic ordering temperature, exchange couplings and magnons", "method": {"name": "r²SCAN+U (U = 1.7 eV on Mn) fit to collinear orders' energies, with a classical Monte Carlo", "program": "The DFT code and UppASD 6.0.2", "known_error": "On oxides and fluorides with a U it was mostly too low, and came within a quarter of the measured ordering temperature for 7 of 9 in our first test but only 1 of 11 in a second, where it gave 0.1 to 2 times the measured one, and it was far too high for a ferromagnetic iodide."}, "notes": ["These values belong to the calculated collinear order, which may well not be the real one, and another order would have others.", "The couplings are from the energies of collinear orders, with the relaxed crystal held. 11 runs were made, in cells of up to 36 atoms. The k-meshes have 15 to 27 points.", "The magnons are from linear spin-wave theory without anisotropy.", "The Curie–Weiss temperature is much rougher than an ordering temperature, and can have the wrong sign where couplings compete.", "A coupling's neighbours are the number of such pairs that an atom of its first site has, on average.", "With the same couplings, quantum spins S would have mean-field and Curie–Weiss temperatures (S + 1)/S times as large as these classical ones.", "With a U the couplings and magnons may still be too strong. Classical spins order too low, which can hide that in the temperature.", "The remaining notes are on the crystal's structure and ground state.", "In our tests on five chlorides and bromides, the gap in r²SCAN with a U was up to 1.5 eV too narrow. We have tested no fluoride, whose gap may be several eV too narrow.", "r²SCAN+U can choose the wrong magnetic order, or give one to a crystal that really has none."], "caution": "The crystal's structure or ground state is in some doubt; see the notes after the results.", "structure": {"cell": {"a": 7.955, "c": 12.97}, "sites": [["Cs", "4a", 0, 0, 0.25], ["Cs", "8h", 0.1751, 0.6751, 0], ["Mn", "4b", 0, 0.5, 0.25], ["F", "4c", 0, 0, 0], ["F", "16l", 0.1393, 0.6393, 0.343]], "relaxed_in": "r²SCAN+U (U = 1.7 eV on Mn)", "starting_structure": "a calculated one from the Alexandria database"}, "values": {"neel_temperature_K": 0.64, "mean_field_temperature_K": 0.88, "curie_weiss_temperature_K": -0.72, "model_keeps_the_order": true, "magnon_bandwidth_meV": 0.095, "fastest_magnon_speed_km_per_s": 0.048, "mean_spins_with_what_they_induce_μB": {"Mn": 5.0}, "chief_couplings": [{"pair": "Mn–Mn", "distance_Å": 5.62, "neighbours": 4, "spins": "opposed", "J_meV": -0.05}, {"pair": "Mn–Mn", "distance_Å": 6.49, "neighbours": 2, "spins": "opposed", "J_meV": -0.01}, {"pair": "Mn–Mn", "distance_Å": 7.95, "neighbours": 4, "spins": "parallel", "J_meV": 0.0}, {"pair": "Mn–Mn", "distance_Å": 8.58, "neighbours": 8, "spins": "parallel", "J_meV": 0.0}]}, "ground_state": {"method": "r²SCAN+U", "program": "dft", "energy_above_hull_meV_per_atom": 63, "magnetic_order": "antiferromagnetic", "kind_of_order_is_decided_in_this_method": false}, "notes_on_the_results": {"notes": ["They are fitted to E = −Σ J e·e over pairs of unit vectors, so a positive J favours parallel spins. There are 4 couplings, out to 8.6 Å, which take in those of longer bonds. The fit misses the energies by 0.00 meV per spin, where those energies span 0.21 meV per spin.", "All of one atom's couplings add up to: Mn +0.23 meV. In such a sum each counts as positive where it favours this order. In the model, parallel spins lie 0.21 meV per spin above this order, with the structure held.", "In the model this order is stable against every small turn, so no spiral, canting or other order lies lower.", "The remaining notes are on the crystal's structure and ground state.", "The magnetic order is undecided, since the lowest states are too close to rank with confidence.", "The gap depends on the order: in r²SCAN+U and on the same k-points, another state, with a net moment of 5.0 μB per formula unit, has a gap that is 0.22 eV narrower."]}, "run_times": {"this_property": ["r²SCAN+U single point, 2 runs (18 atoms, 3×3×3 k-mesh, spin-polarised): 21 to 32 s each on 4 vCPUs (Intel Xeon).", "r²SCAN+U single point, 9 runs (36 atoms, spin-polarised): from 12 s to 46 s (both of those: 18 k-points) on 16 vCPUs (Intel Xeon), summing to 3.4 min.", "UppASD, classical Heisenberg Monte Carlo temperature scan with the model's ground state and spin waves (2 spins and 18 couplings per cell, supercells of some thousands of spins): 21 s on 16 vCPUs (AMD EPYC).", "Together these used 64 vCPU-minutes."]}}